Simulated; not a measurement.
{"what": "The passage of one W atom through graphene with a single C vacancy, at 6% biaxial tension.", "series": ["Metals through graphene with a single C vacancy, at 6% biaxial tension (the metal changes)", "W through graphene with a single C vacancy, under biaxial tension (the strain changes)"], "method": "Plane-wave PAW DFT in our DFT code, with a smooth cutoff about 390 eV, Gaussian smearing of 0.05 eV, a dipole correction and a search for lower electronic states at each minimum and top. Structures, and every value that names no other method, are from r²SCAN+rVV10 on a shifted 2×2 k-mesh, at its own lattice constant. The values of HSE06+rVV10, rev-vdW-DF2, RPBE are single points at those structures, and not their own minima or saddles. HSE06's rVV10 has our DFT code's own fitted damping. RPBE has no dispersion. Each value under energies includes the change that r²SCAN+rVV10 gave on a shifted 4×4 k-mesh. The periodic cell is neutral, with one guest, and the sheet free-standing, with no substrate, metal film or field. Energies are static, with no zero-point or thermal terms, and with collinear spin and no spin–orbit coupling.", "search": "The learned potential PET-MAD-S 1.6 proposed the structures: it dropped the atom on up to ten spots of each face (or of one, where they're alike) and put it at 16 random places in the sheet, all within 2.3 Å of the defect's middle, and relaxed 8 ways through, of which 1 had its minima relaxed in DFT. The minima and tops given here were then relaxed in r²SCAN+rVV10, with every atom free and the cell fixed, the tops by a climbing elastic band. The atom was also dropped into the widest channel in r²SCAN+rVV10 itself. The path is the lowest over all those hops, which may be joined through copies by symmetry. Hops that looked far lower than the highest weren't climbed. No path was tried on which the atom stays behind in place of one of the sheet's, so a lower route may exist.", "lab_check": "The barriers are unchecked, as we found no measured one for a metal's passage through a known opening. Against related measurements, mostly on supported sheets or bulk crystals, r²SCAN+rVV10 missed two of our marks. Taking a top under the free atom's energy plus 0.3 eV as passable, it gave 4 of 5 reported outcomes (3 of them inferred with DFT's help), but not the only one that was blocked, Au at bilayer silica. For K on graphene it gave a binding 46% (0.46 eV) stronger, and a height just over 7% lower, than those on graphite, against marks of 25% and 7%. It met our marks on 6 bond lengths in graphene's holes (1.2% off on average; 4 are EXAFS fits of N-doped carbon powders) and on adatoms' sites and magnetism (5 of 6 right, but not Co's site).", "known_errors": "The search can miss a lower path or minimum. A second one, with other random starts and twice the effort, moved 5 of 58 random cases' barriers by over 0.1 eV: one down by 0.4 eV (53%), and four up by 8 to 14%. Another learned potential led DFT to a barrier over 0.1 eV lower in 2 of 27 (by 4 to 5%), and to such a deeper minimum in 1 of 28 (by 7% of its binding). Cells about twice as large moved 10 barriers by 0.05 eV on average (1.5% of their mean, but 45% of the smallest), and their binding energies by up to 7%, though the cases that depend most on the k-mesh weren't among them. In 4 cases VASP, on the same structures, differed by up to 0.02 eV in the barrier (at most 8%) and up to 0.13 eV in the binding energy (29% of that one).", "definitions": "A minimum counts if the guest has pulled none of the sheet's atoms from its place and lies within 3.1 Å of the defect's axis, or else only where no other was found. A landing is the lowest such one that an atom dropped from that side relaxed into, which can lie within the sheet, or at which the proposed paths stopped at over 0.5 Å from the middle on that side, if the way from there has the same top. A barrier is the path's top over that landing, so it leaves out the energy to get away again afterwards. The binding energy is the free atom's and the empty sheet's, less that of the deepest minimum that counts, which needn't lie on the path. A height is over the sheet's middle plane, as that lies about the atom. The solid metal is bcc W.", "empty_sheet": {"cell": "C71", "unstrained_lattice_constant_A": 2.455, "faces_are_alike": true, "widest_straight_channel_radius_to_the_nuclei_A": 1.75, "buckling_A": 0.0, "cell_moment_muB": {"r²SCAN+rVV10": 2.0, "HSE06+rVV10": 2.0, "rev-vdW-DF2": 2.0, "RPBE": 2.0}, "work_function_of_the_upper_face_eV": 4.76, "about": "This is the lowest form that was found from starts near the plain cut. One whose atoms have hopped to other sites could be lower.", "largest_move_as_the_opening_relaxed_A": 0.28}, "free_atom_moment_muB": {"r²SCAN+rVV10": 6.0, "HSE06+rVV10": 6.0, "rev-vdW-DF2": 6.0, "RPBE": 6.0}, "outcome": "In r²SCAN+rVV10 the opening holds the atom 8.4 eV more tightly than the perfect sheet does, so getting away costs more than passing.", "energies": {"barrier_from_above_eV": {"r²SCAN+rVV10": 1.49, "HSE06+rVV10": 1.44, "rev-vdW-DF2": 1.71, "RPBE": 1.86}, "binding_energy_eV": {"r²SCAN+rVV10": 9.66, "HSE06+rVV10": 9.9, "rev-vdW-DF2": 10.3, "RPBE": 9.17}, "top_over_the_free_atom_eV": {"r²SCAN+rVV10": -8.17, "HSE06+rVV10": -8.46, "rev-vdW-DF2": -8.59, "RPBE": -7.31}, "deepest_minimum_over_the_solid_metal_eV": {"r²SCAN+rVV10": -1.3}, "top_over_the_solid_metal_eV": {"r²SCAN+rVV10": 0.19}, "deepest_minimum_over_an_adatom_on_the_perfect_sheet_eV": {"r²SCAN+rVV10": -8.44, "HSE06+rVV10": -8.62, "rev-vdW-DF2": -8.67, "RPBE": -8.78}, "top_over_an_adatom_on_the_perfect_sheet_eV": {"r²SCAN+rVV10": -6.96, "HSE06+rVV10": -7.18, "rev-vdW-DF2": -6.96, "RPBE": -6.92}}, "agreement": {"barrier_from_above": "The 4 functionals span 0.42 eV (28% of r²SCAN+rVV10's value), and agree on the sign.", "binding_energy": "The 4 functionals span 1.13 eV (12% of r²SCAN+rVV10's value), and agree on the sign.", "top_over_the_free_atom": "The 4 functionals span 1.28 eV (16% of r²SCAN+rVV10's value), and agree on the sign."}, "rates": {"about": "log₁₀ of the passages a second of an atom at the upper landing, by Arrhenius's law with an assumed, and not calculated, attempt frequency of 10¹³ per second. It leaves out getting away on the far side, and the atom's leaving by easier ways.", "at_100_C": {"r²SCAN+rVV10": -7.1, "HSE06+rVV10": -6.4, "rev-vdW-DF2": -10.1, "RPBE": -12.1, "spread_in_decades": 5.7}, "at_400_C": {"r²SCAN+rVV10": 1.8, "HSE06+rVV10": 2.2, "rev-vdW-DF2": 0.2, "RPBE": -0.9, "spread_in_decades": 3.1}}, "landing_from_above": {"height_A": 1.0, "nearest_neighbours_A": {"C": [1.95, 1.95, 1.95]}, "guest_hirshfeld_moment_muB": 1.51, "guest_bader_charge_e": 1.41, "largest_move_of_a_sheet_atom_A": 0.19, "cell_moment_muB": {"r²SCAN+rVV10": 2.0, "HSE06+rVV10": 2.0, "rev-vdW-DF2": 2.0, "RPBE": 2.0}, "work_function_of_the_upper_face_eV": 4.26}, "top_of_the_path": {"height_A": 0.0, "nearest_neighbours_A": {"C": [1.88, 1.88, 1.88]}, "guest_hirshfeld_moment_muB": 1.77, "guest_bader_charge_e": 1.43, "largest_move_of_a_sheet_atom_A": 0.13, "cell_moment_muB": {"r²SCAN+rVV10": 2.0, "HSE06+rVV10": 2.0, "rev-vdW-DF2": 2.0, "RPBE": 2.0}, "work_function_of_the_upper_face_eV": 4.74, "energy_of_bending_the_sheet_alone_eV": 0.76}, "path": {"about": "From above to below, in r²SCAN+rVV10, without the finer mesh. Energies count from the landing from above, and the images' include the smearing's entropy.", "steps": [{"minimum_eV": 0.0, "height_A": 1.0, "nearest_neighbours_A": {"C": [1.95, 1.95, 1.95]}}, {"hop": "climbed", "top_eV": 1.49, "images_height_A": [1.0, 0.71, 0.0, -0.71, -1.0], "images_eV": [0.0, 0.35, 1.49, 0.34, 0.0], "images_cell_moment_muB": [2.0, 2.0, 2.0, 2.0, 2.0]}, {"minimum_eV": 0.0, "height_A": -1.0, "nearest_neighbours_A": {"C": [1.95, 1.95, 1.95]}}], "crosses_this_far_from_the_axis_A": 0.0}, "structures": {"about": "Cartesian positions in Å, from r²SCAN+rVV10, of the guest and of 24 of the sheet's atoms about its way.", "cell": [[15.612, 0.0, 0.0], [-7.806, 13.521, 0.0], [0.0, 0.0, 14.0]], "empty": ["C 1.52 -0.88 0.00", "C -1.30 2.32 0.00", "C 0.02 1.78 0.00", "C -1.31 3.82 0.00", "C 1.34 -2.29 0.00", "C 2.64 -3.04 0.00", "C 2.65 -0.02 0.00", "C 3.95 -0.77 0.00", "C 1.32 2.34 0.00", "C 2.62 1.53 0.00", "C 0.00 4.55 0.00", "C 1.32 3.83 0.00", "C 3.93 -2.27 0.00", "C 3.90 2.26 0.00", "C -3.96 -0.77 0.00", "C -3.94 -2.28 0.00", "C -2.65 -3.06 0.00", "C -2.66 -0.03 0.00", "C -1.53 -0.91 0.00", "C -3.90 2.25 0.00", "C -2.61 1.51 0.00", "C 0.00 -4.51 0.00", "C -1.36 -2.31 0.00", "C -0.01 -3.04 0.00"], "landing_from_above": ["W 0.00 0.00 1.08", "C 1.50 -0.86 0.18", "C -1.34 2.35 0.04", "C 0.00 1.73 0.18", "C -1.33 3.82 -0.01", "C 1.37 -2.33 0.04", "C 2.64 -3.06 -0.01", "C 2.70 -0.02 0.04", "C 3.97 -0.76 -0.01", "C 1.33 2.35 0.04", "C 2.64 1.52 0.04", "C 0.00 4.55 -0.01", "C 1.33 3.82 -0.01", "C 3.94 -2.28 -0.01", "C 3.92 2.26 0.00", "C -3.97 -0.76 -0.01", "C -3.94 -2.28 -0.01", "C -2.64 -3.06 -0.01", "C -2.70 -0.02 0.04", "C -1.49 -0.86 0.18", "C -3.92 2.26 0.00", "C -2.64 1.52 0.04", "C 0.00 -4.53 0.00", "C -1.37 -2.33 0.04", "C 0.00 -3.04 0.04"], "top_of_the_path": ["W 0.00 0.00 0.00", "C 1.63 -0.94 0.00", "C -1.35 2.42 0.00", "C 0.00 1.88 0.00", "C -1.35 3.87 0.00", "C 1.43 -2.38 0.00", "C 2.68 -3.10 0.00", "C 2.77 -0.05 0.00", "C 4.02 -0.77 0.00", "C 1.35 2.42 0.00", "C 2.66 1.54 0.00", "C 0.00 4.59 0.00", "C 1.35 3.87 0.00", "C 3.97 -2.29 0.00", "C 3.93 2.27 0.00", "C -4.02 -0.77 0.00", "C -3.97 -2.29 0.00", "C -2.68 -3.10 0.00", "C -2.77 -0.04 0.00", "C -1.63 -0.94 0.00", "C -3.93 2.27 0.00", "C -2.66 1.54 0.00", "C 0.00 -4.53 0.00", "C -1.43 -2.38 0.00", "C 0.00 -3.07 0.00"]}, "run_times": ["relaxation with r²SCAN+rVV10 in our DFT code (2 atoms): 4 s on 8 vCPUs (AMD EPYC).", "starting structures, relaxed by the learned potential PET-MAD-S 1.6 (71 atoms): 57 s on 4 vCPUs (AMD EPYC).", "r²SCAN+rVV10 relaxations in our DFT code, with searches for lower electronic states, 17 runs (71 to 72 atoms): 97 to 431 s each on 16 vCPUs (AMD EPYC, Intel Xeon).", "a search for resting places and paths, by the learned potential PET-MAD-S 1.6 (72 atoms): 305 s on 8 vCPUs (Intel Xeon).", "r²SCAN+rVV10 climbing elastic band in our DFT code, with a search for lower electronic states at its top (72 atoms): 1,012 s on 16 vCPUs (Intel Xeon).", "single points in our DFT code, with searches for lower electronic states, by r²SCAN+rVV10, rev-vdW-DF2, RPBE, 4 runs (1 to 72 atoms): 28 to 531 s each on 16 vCPUs (AMD EPYC, Intel Xeon).", "HSE06+rVV10 single point in our DFT code, started from r²SCAN+rVV10's, with searches for lower electronic states, 2 runs (72 atoms): 531 to 1,359 s each on 16 vCPUs (AMD EPYC, Intel Xeon).", "single points in our DFT code, with searches for lower electronic states, by r²SCAN+rVV10 (71 atoms): 176 s on 16 vCPUs (Intel Xeon).", "HSE06+rVV10 single point in our DFT code, started from r²SCAN+rVV10's, with searches for lower electronic states, 2 runs (1 to 71 atoms): 19 to 25 s each on one H200.", "r²SCAN+rVV10 relaxation of the solid metal in our DFT code (1 atoms): 7 s on 8 vCPUs (AMD EPYC)."]}